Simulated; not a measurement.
{"formula": "Li4PdSbO6", "space_group": "C2", "property": "band gap", "method": {"name": "HSE06, without phonons or spin–orbit coupling", "program": "dft", "known_error": "In our one test on a magnet of a 4d or 5d metal HSE06's gap was about 2 eV wider than the measured one, and in 44 magnetic insulators of 3d metals it missed by 0.7 eV on average."}, "notes": ["Whether the gap is direct is judged in the zone of the magnetic cell, which is twice as large as the crystal's primitive cell and folds its bands.", "Spin–orbit coupling, which is left out, may change this gap.", "The remaining notes are on the crystal's structure and ground state.", "r²SCAN can choose the wrong magnetic order, or give one to a crystal that really has none."], "structure": {"cell": {"a": 5.177, "b": 9.153, "c": 5.118, "beta": 108.44}, "sites": [["Li", "2a", 0, 0, 0], ["Li", "2a", 0, 0.3165, 0], ["Li", "2a", 0, 0.6631, 0], ["Li", "2b", 0, 0.1613, 0.5], ["Pd", "2b", 0, 0.8301, 0.5], ["Sb", "2b", 0, 0.4984, 0.5], ["O", "4c", 0.2311, 0.4927, 0.2589], ["O", "4c", 0.2353, 0.6498, 0.7403], ["O", "4c", 0.2448, 0.3394, 0.7259]], "relaxed_in": "r²SCAN", "starting_structure": "a calculated one from the Open Quantum Materials Database"}, "values": {"band_gap_eV": 2.06, "gap_type": "indirect", "least_direct_gap_eV": 2.16, "band_gap_with_spin_orbit_eV": null, "sizes_of_the_largest_moments_within_atomic_spheres_μB": {"Pd": 0.57, "O": 0.1}}, "ground_state": {"method": "r²SCAN", "program": "dft", "energy_above_hull_meV_per_atom": 51, "band_gap_eV": 0.69, "band_gap_with_spin_orbit_eV": 0.69, "magnetic_order": "antiferromagnetic"}, "notes_on_the_results": {"notes": ["HSE06 with spin–orbit coupling isn't set up here for magnets. The change that the coupling makes in r²SCAN would leave a gap of 2.05 eV, but what it does to this partly filled shell there needn't hold in HSE06."]}, "run_times": {"this_property": ["HSE06 single point with band energies (24 atoms, 32 k-points, bands at 6 k-points, spin-polarised): 74 s on 16 vCPUs (Intel Xeon)."]}}